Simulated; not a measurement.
{"formula": "CaHfPt", "space_group": "P4/nmm", "property": "orbital make-up of the electronic states", "method": {"name": "r²SCAN, with Löwdin's projections of the states", "program": "our DFT code", "known_error": "In our tests on 61 crystals, our DFT code and VASP agreed within 0.05 eV on a centre and 1 point on a share nine times in ten, but another choice of orbitals often changes a share by 10 to 60% of itself, and typically moves a centre by 0.1 eV, or by 0.3 for an early metal's d and 0.7 for a metal's p."}, "notes": ["Our DFT code projects the states on free atoms' orbitals, made orthogonal by Löwdin's method, and our own script averages over energy, so counts and shares are approximate.", "A shell's centre is the mean energy of the middle 80% of its filled states, over all its element's atoms, and its marks are the means around their 10% and 90% points. Its count includes its share of the bonds, so a formally empty shell has one too.", "Energies are from the Fermi level, and states are counted down to −12 eV, or −17 for Hf 5d. A shell may have gaps between its marks, so its centre is a mean and needn't be a level. Weight in a distant band can pull a mark far out, and the centre too.", "Densities of states are of both spins, and are converged to about 5%, except beside narrow peaks and in dips. Those at the Fermi level are averaged over about 0.1 eV, so beside a steep edge they take in its tail.", "The rest of the states lies in shells that aren't named, such as most elements' outer s, or in no orbital, as between the atoms. Most metals' empty p shells aren't projected on, so their neighbours' counts and shares take in part of that weight.", "The empty d shell of Ca is projected on for the shares, and not for the counts.", "The d shell of Ca is wide enough to take in part of the neighbours' states, so its weight at the Fermi level can be too high.", "These states are calculated without spin–orbit coupling, which would split Hf 5d and Pt 5d."], "structure": {"origin_choice": 2, "cell": {"a": 4.632, "c": 7.025}, "sites": [["Ca", "2c", 0.25, 0.25, 0.3726], ["Hf", "2a", 0.75, 0.25, 0], ["Pt", "2c", 0.25, 0.25, 0.8122]], "relaxed_in": "r²SCAN", "starting_structure": "a calculated one from the Alexandria database"}, "values": {"filled_shells": {"Hf 5d": {"electrons_per_atom": 3.2, "centre_eV": -2.41, "lower_mark_eV": -4.7, "upper_mark_eV": -0.2}, "Pt 5d": {"electrons_per_atom": 8.9, "centre_eV": -4.0, "lower_mark_eV": -4.6, "upper_mark_eV": -3.3}}, "states_at_the_fermi_level_per_eV_per_atom": 0.77, "mean_states_per_eV_per_atom_in_ranges_from_the_fermi_level": {"−1.5 to 0 eV": 0.56, "−0.3 to 0 eV": 1.13, "0 to 0.3 eV": 0.62, "0 to 1.5 eV": 0.48}, "shares_at_the_fermi_level_percent": {"Hf 5d": 42, "Ca 3d": 22, "Pt 5d": 6, "the rest": 30}, "states_at_the_fermi_level_per_eV_per_atom_of_its_element": {"Ca 3d": 0.5, "Hf 5d": 0.99, "Pt 5d": 0.13}}, "ground_state": {"method": "r²SCAN", "program": "our DFT code", "energy_above_hull_meV_per_atom": 8, "magnetic_order": "none"}, "notes_on_the_results": {"notes": ["Within 1.5 eV of the Fermi level the density of states, per eV and atom and averaged over about 0.1 eV, is highest (1.22) at −0.15 eV. It stays above half of that from −0.68 to +0.13 eV. Within 1.5 eV of the Fermi level it is lowest (0.17) at +1.20 eV."]}, "run_times": {"this_property": ["Our DFT code, r²SCAN single point with density of states, 2 runs (6 atoms, 320 k-points, 1,960-point k-mesh for the density of states): 44 to 45 s each on 4 vCPUs (AMD EPYC).", "Of these, the runs added for the analysis of the shells (methods run: r²SCAN) used 3.0 vCPU-minutes.", "Of these, the runs added for the analysis of the Fermi level (methods run: r²SCAN) used 2.9 vCPU-minutes.", "A calculation may also rest on runs that weren't added for it."]}}